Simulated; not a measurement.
{"formula": "CaFeSi2O6", "space_group": "C2/c", "property": "the elastic constants, and the bulk, shear and Young's moduli, in HSE06+D3", "method": {"name": "small strains in HSE06, starting from the crystal as relaxed in HSE06+D3", "program": "dft", "run_in": "HSE06+D3", "as_run": ["The DFT code strained the relaxed crystal in HSE06+D3. Its stresses aren't corrected for its coarse k-mesh, since we make no such correction for a magnetic insulator."], "by_quantity": ["bulk modulus: HSE06+D3, Hill's mean"], "in_general": "The crystal is relaxed in HSE06, with D3 dispersion if its ground state is in HSE06+D3 or has layers, chains or molecules, and strained slightly along each independent direction, in its magnetic order. Each cell's atoms are relaxed on a coarse k-mesh, and r²SCAN's change of stress on a fine one corrects for that, except in magnetic, correlated or nearly gapless insulators. The moduli are Hill's means at 0 K. The DFT code relaxes the crystal and each strained cell's atoms, and gives the stresses. Our own scripts combine them and fit the constants."}, "notes": ["The DFT code strained the relaxed crystal in HSE06+D3. Its stresses aren't corrected for its coarse k-mesh, since we make no such correction for a magnetic insulator."], "structure": {"cell": {"a": 9.786, "b": 8.952, "c": 5.209, "beta": 104.43}, "sites": [["Ca", "4e", 0, 0.1992, 0.25], ["Fe", "4e", 0, 0.5907, 0.25], ["Si", "8f", 0.2118, 0.0932, 0.7678], ["O", "8f", 0.1197, 0.4083, 0.1532], ["O", "8f", 0.1361, 0.2471, 0.6742], ["O", "8f", 0.1494, 0.022, 0.0107]], "relaxed_in": "HSE06+D3", "starting_structure": "a measured one from the Crystallography Open Database"}, "values": {"bulk_modulus_in_HSE06+D3_in_GPa": 122, "shear_modulus_in_HSE06+D3_in_GPa": 56, "Young's_modulus_in_HSE06+D3_in_GPa": 147}, "notes_on_the_results": {"notes": ["Elastic constants in GPa (atoms relaxed under strains of about 1%, x along a and y in the plane of a and b): C₁₁ = 223, C₁₂ = 92.3, C₁₃ = 70.7, C₂₂ = 180, C₂₃ = 69.0, C₃₃ = 267, C₄₄ = 68.8, C₅₅ = 46.9, C₆₆ = 38.1, C₁₅ = 17.1, C₂₅ = 11.0, C₃₅ = 26.9, C₄₆ = −8.2.", "A polycrystal, by Hill's mean: bulk modulus 122 GPa, shear modulus 56.4 GPa, Young's modulus 147 GPa, Poisson's ratio 0.30."]}, "run_times": {"this_calculation": ["HSE06+D3 relaxation in a fixed cell for the elastic constants, 9 runs (20 atoms, 45 k-points, spin-polarised): from 18 min (8 steps) to 48 min (6 steps) on 16 vCPUs, summing to 4.8 h."]}}